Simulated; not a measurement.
{"formula": "YCo2NiGa4", "space_group": "R-3m", "property": "relaxed structure and formation energy", "method": {"name": "r²SCAN", "program": "dft", "known_error": "On magnetic metals in our tests, it missed measured formation enthalpies by 0.08 eV per atom and volumes by 2% on average. Its competing phases and elements may have used any of our builds. Put on one zero, their energies agreed within 0.13 meV per atom in nine of ten, but about one magnetic run in fifty ended in another state."}, "notes": ["A learned potential took the relaxation's first steps, and DFT finished it. No distortion of lower symmetry was looked for, except any that an order of spins or orbitals brings, so the crystal may be unstable against one.", "The hull is built from a list of measured and predicted phases of these elements, in the same method. Most of those were relaxed by a learned potential and then loosely by DFT, which in a few left the potential's cell as it was.", "In our tests the cohesive energies of 22 transition metals missed by 0.4 eV per atom on average, and a compound carries its elements' errors in proportion.", "The states at the Fermi level are averaged over about 0.1 eV.", "A label such as Ga1 counts that element's sites, in the structure's order.", "Our list of phases has no other structure of this formula, so none was compared.", "r²SCAN puts the magnetic metals Cr, Fe and Co too low in energy beside many of their compounds, so one that has been made can seem unstable, most of all where that element is among its competing phases. In our tests, the formation energies of CoSb, Co₂P, Zr₂Co, HfCo₂, FeGe, FeSi and Cr₃Si lay about 0.1 to 0.2 eV per atom above measured ones, but those of Pt's alloys with Cr or Fe (CrPt₃, FePt, FePt₃ and Fe₃Pt) lay about as far below.", "r²SCAN can give a metal moments that are too large, or that the real one lacks, and can choose the wrong order."], "caution": "Some of these results are doubtful; see the notes after them.", "values": {"formation_energy_eV_per_atom": -0.373, "energy_above_hull_meV_per_atom": 84, "cohesive_energy_eV_per_atom": 4.07, "band_gap_eV": 0.0, "states_at_fermi_level_per_eV_per_atom": 0.36, "unenhanced_sommerfeld_coefficient_mJ_per_K2_per_mol_of_atoms": 0.85, "density_g_per_cm3": 7.48, "volume_Å3_per_atom": 15.11, "magnetic_order": "antiferromagnetic", "kind_of_order_is_decided_in_this_method": true, "net_moment_μB_per_formula_unit": 0.0, "dimensions_of_bonding": 3, "is_polar": false, "nearest_neighbours_Å": {"Co–Ga": 2.45, "Ni–Ga": 2.45, "Y–Ga": 2.96}, "neighbours": {"Y": "6 Ga at 2.96 Å", "Co": "7 Ga (3 at 2.45, 3 at 2.47 and 1 at 2.54 Å) and 3 Ni at 2.86 Å", "Ni": "8 Ga (2 at 2.45 and 6 at 2.50 Å) and 6 Co at 2.86 Å", "Ga1": "4 Co (3 at 2.45 and 1 at 2.54 Å), 3 Ni at 2.50 Å and 3 Ga at 2.81 Å", "Ga2": "1 Ni at 2.45 Å, 3 Co at 2.47 Å, 3 Ga at 2.81 Å and 3 Y at 2.96 Å"}, "shortest_distances_of_other_pairs_Å": {"Y–Co": 3.51}, "lowest_mixture_of_other_formulas": [{"formula": "YCo6Ga6", "space_group": "Immm", "share_of_atoms": 0.542, "formation_energy_eV_per_atom": -0.31, "structure_is_from": "the Materials Project"}, {"formula": "YNiGa2", "space_group": "Cmmm", "share_of_atoms": 0.278, "formation_energy_eV_per_atom": -0.708, "structure_is_by_analogy": true}, {"formula": "Ni2Ga3", "space_group": "P-3m1", "share_of_atoms": 0.139, "formation_energy_eV_per_atom": -0.426, "structure_is_from": "the Materials Project"}, {"formula": "YGa2", "space_group": "P6/mmm", "share_of_atoms": 0.042, "formation_energy_eV_per_atom": -0.773, "structure_is_from": "the Materials Project"}], "energy_above_that_mixture_meV_per_atom": 84}, "structure": {"cell": {"a": 4.044, "c": 25.611}, "sites": [["Y", "3a", 0, 0, 0], ["Co", "6c", 0, 0, 0.2309], ["Ni", "3b", 0, 0, 0.5], ["Ga", "6c", 0, 0, 0.1318], ["Ga", "6c", 0, 0, 0.4043]], "relaxed_in": "r²SCAN", "before_relaxation": {"source": "a calculated one from the Alexandria database", "space_group": "R-3m", "cell": {"a": 4.068, "c": 25.639}, "sites": [["Y", "3a", 0, 0, 0], ["Co", "6c", 0, 0, 0.2299], ["Ni", "3b", 0, 0, 0.5], ["Ga", "6c", 0, 0, 0.131], ["Ga", "6c", 0, 0, 0.4034]]}}, "notes_on_the_results": {"notes": ["The formation energy is relative to hcp Y (ferromagnetic in r²SCAN, unlike the real metal; the moments lower that metal by about 40 meV per Y atom), ferromagnetic fcc Co (lower in r²SCAN than its usual form), ferromagnetic fcc Ni and α-Ga.", "The YNiGa₂ in the mixture lies 14 meV per atom below a measured form, which is in space group Cmcm (COD 1523101).", "In its magnetic order, a distortion strains the crystal by up to 0.6%, which is averaged out in the structure that is given."]}, "run_times": {"relaxation_and_ground_state": ["The learned potential PET-OMat, first guess at the structure, which DFT may not use (8 atoms): 9 s on 4 vCPUs (AMD EPYC).", "r²SCAN single point, 4 runs (8 atoms): from 9 s (400 k-points, light settings) to 20 s (400 k-points, spin-polarised, light settings) on 4 vCPUs (AMD EPYC), summing to 56 s.", "r²SCAN single point, 9 runs (spin-polarised): from 8 s (16 atoms, 200 k-points, light settings) to 34 s (16 atoms, 360 k-points) on 16 vCPUs (AMD EPYC), summing to 2.3 min.", "r²SCAN relaxation, 2 runs (spin-polarised): 19 s (16 atoms, 168 k-points, 5 steps) and 20 s (8 atoms, 392 k-points, 6 steps) on 16 vCPUs (AMD EPYC).", "r²SCAN single point with band energies (16 atoms, 360 k-points, bands at 274 k-points, spin-polarised): 89 s on 16 vCPUs (AMD EPYC).", "Together these used 76 vCPU-minutes."]}}